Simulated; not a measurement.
{"formula": "LaAgZnIn", "space_group": "F-43m", "property": "relaxed structure and formation energy", "method": {"name": "r²SCAN", "program": "dft", "known_error": "On alloys and other crystals with few anions or none in our tests, it missed measured formation enthalpies by 0.05 eV per atom and volumes by 1.5% on average. Its competing phases and elements may have used any of our builds. Put on one zero, their energies agreed within 0.13 meV per atom in nine of ten, but about one magnetic run in fifty ended in another state."}, "notes": ["A learned potential took the relaxation's first steps, and DFT finished it. No distortion of lower symmetry was looked for, except any that an order of spins or orbitals brings, so the crystal may be unstable against one.", "The hull is built from a list of measured and predicted phases of these elements, in the same method. Most of those were relaxed by a learned potential and then loosely by DFT, which in a few left the potential's cell as it was.", "In our tests the cohesive energies of 22 transition metals missed by 0.4 eV per atom on average, and a compound carries its elements' errors in proportion.", "The states at the Fermi level are averaged over about 0.1 eV.", "The formation energy is relative to double hcp La, fcc Ag, hcp Zn and tetragonal In.", "Our list of phases has no other structure of this formula, so none was compared."], "values": {"formation_energy_eV_per_atom": -0.413, "energy_above_hull_meV_per_atom": 49, "cohesive_energy_eV_per_atom": 3.08, "band_gap_eV": 0.0, "states_at_fermi_level_per_eV_per_atom": 0.4, "unenhanced_sommerfeld_coefficient_mJ_per_K2_per_mol_of_atoms": 0.95, "density_g_per_cm3": 7.83, "volume_Å3_per_atom": 22.63, "magnetic_order": "none", "dimensions_of_bonding": 3, "is_polar": false, "nearest_neighbours_Å": {"Ag–In": 3.09, "La–Ag": 3.09, "La–Zn": 3.09}, "neighbours": {"La": "4 Ag at 3.09 Å, 4 Zn at 3.09 Å and 6 In at 3.56 Å", "Ag": "4 La at 3.09 Å, 4 In at 3.09 Å and 6 Zn at 3.56 Å", "Zn": "4 La at 3.09 Å, 4 In at 3.09 Å and 6 Ag at 3.56 Å", "In": "4 Ag at 3.09 Å, 4 Zn at 3.09 Å and 6 La at 3.56 Å"}, "lowest_mixture_of_other_formulas": [{"formula": "LaAgIn", "space_group": "Imm2", "share_of_atoms": 0.417, "formation_energy_eV_per_atom": -0.546, "structure_is_from": "Alexandria"}, {"formula": "La2Ag2Zn15", "space_group": "R-3m", "share_of_atoms": 0.317, "formation_energy_eV_per_atom": -0.282, "structure_is_from": "Alexandria"}, {"formula": "La2AgIn3", "space_group": "P3m1", "share_of_atoms": 0.2, "formation_energy_eV_per_atom": -0.631, "structure_is_from": "our own calculations"}, {"formula": "LaAg4In", "space_group": "F-43m", "share_of_atoms": 0.067, "formation_energy_eV_per_atom": -0.29, "structure_is_from": "Alexandria"}], "energy_above_that_mixture_meV_per_atom": 49}, "structure": {"cell": {"a": 7.127}, "sites": [["La", "4a", 0, 0, 0], ["Ag", "4c", 0.25, 0.25, 0.25], ["Zn", "4d", 0.75, 0.75, 0.75], ["In", "4b", 0.5, 0.5, 0.5]], "relaxed_in": "r²SCAN", "before_relaxation": {"source": "a calculated one from the Alexandria database", "space_group": "F-43m", "cell": {"a": 7.176}, "sites": [["La", "4a", 0, 0, 0], ["Ag", "4c", 0.25, 0.25, 0.25], ["Zn", "4d", 0.75, 0.75, 0.75], ["In", "4b", 0.5, 0.5, 0.5]]}}, "notes_on_the_results": {"notes": ["No lower state came from starting with parallel spins."]}, "run_times": {"relaxation_and_ground_state": ["The learned potential PET-MAD, first guess at the structure, which DFT may not use (4 atoms): 9 s on 4 vCPUs (Intel Xeon).", "r²SCAN single point, 4 runs (4 atoms): from 6 s (5×5×5 k-mesh, spin-polarised) to 7 s (7×7×7 k-mesh, spin-polarised, light settings) on 4 vCPUs (AMD EPYC), summing to 26 s.", "r²SCAN relaxation, 2 runs (4 atoms, 4 steps): 8 s (432 k-points) and 24 s (13×13×13 k-mesh) on 4 vCPUs (AMD EPYC).", "r²SCAN single point with band energies (4 atoms, 8×8×8 k-mesh, bands at 96 k-points): 12 s on 4 vCPUs (AMD EPYC).", "Together these used 5.3 vCPU-minutes."]}}